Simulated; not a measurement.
{"material": "amorphous Hf₄₆Al₃₀Si₂₄ oxide", "nominal_atomic_percent": {"Al": 10.53, "Hf": 16.14, "O": 64.91, "Si": 8.42}, "how_its_cells_were_made": "The learned potential PET-MAD-S 1.6 cooled 6 melts of about 99 atoms (starting temperature 3900 to 4500 K) at 86 to 99 K/ps, with its pressure corrected to DFT's, to 45% of their starting temperature, and then to 300 K in a few ps. VASP, in r²SCAN+rVV10 without spin, then relaxed each glass's atoms and volume at 0 K. Springs kept the hot anions from pairing. So fast a quench leaves more disorder than a real glass has, and the composition may really crystallise or unmix.", "cells": 6, "density": {"method": "The volume that VASP's r²SCAN+rVV10 gave after the learned potential's quench.", "known_error": "It was 4% from the measured density (root mean square) in 45 oxide glasses and dense films.", "g_per_cm3": 6.11}, "thermal_conductivity": {"method": "Calculated by the harmonic theory of Allen and Feldman, in r²SCAN+rVV10 without spin, by our plane-wave PAW DFT code. That relaxed each cell's atoms again at its volume, to 0.003 eV/Å, and found its force constants by perturbation theory, at 500 eV and Γ. They were interpolated to 4×4×4 wavevectors, with the long-ranged forces of the Born charges. A mode's diffusivity sums its couplings to the others by the heat flux, and we gave that sum's delta function a Gaussian's standard deviation of 1.3 to 1.4 meV, which is four spacings of the lower half of the modes. The modes have Bose–Einstein statistics, and the structure is frozen at every temperature. Anharmonicity, the long free paths of sound waves, any electrons' heat and a film's interfaces are left out.", "known_error": "It usually reads low, and it failed its check on films. For about 55 bulk oxide glasses at room temperature, it gave a median 0.8 of the measured value, and 0.65 to 1.1 for eight in ten. About a quarter of those were measured as diffusivities, which we multiplied by our own heat capacities. For 19 oxide and nitride films the median was 0.8 too, but that range was 0.5 to 1.6, and it predicted the changes between one laboratory's films no better than assuming none. In–Zn and In–Ga–Zn oxides read 0.45 to 0.75, and no oxide of Hf or Zr could be checked. Other temperatures are nearly unchecked, and the cold values can be much lower still, as Si₃N₄'s was at 100 K.", "numerical_tests": "In tests on three to fourteen oxide cells each, other k-points, a higher cutoff or HSE06 moved the value at 300 K by under 2%. Twice the atoms moved Al₂O₃'s by 2%, and SiO₂'s by −1 ± 8%. VASP's force constants, with our own sum, agreed within 3% in two cells.", "at_300_k_w_per_m_k": 0.764, "its_standard_error_over_the_cells": 0.02, "by_cell_at_300_k_w_per_m_k": {"1": 0.802, "2": 0.749, "3": 0.769, "4": 0.82, "5": 0.726, "6": 0.717}, "thermal_diffusivity_at_300_k_mm2_per_s": 0.327, "by_temperature_w_per_m_k": {"100 K": 0.345, "150 K": 0.494, "200 K": 0.611, "250 K": 0.699, "300 K": 0.764, "400 K": 0.85, "500 K": 0.9, "600 K": 0.931}}, "minimum_thermal_conductivity": {"method": "Cahill and Pohl's formula, for comparison, with the speeds of sound from Voigt's averages of VASP's r²SCAN+rVV10 elastic constants. For those a learned potential proposed how the ions follow a strain.", "known_error": "For about 75 oxides and nitrides, the value at 300 K was a median 1.0 times the measured one, and 0.7 to 1.6 for eight in ten. Such cells' Young's moduli average about a fifth under the measured ones, so the speeds are probably a tenth low.", "longitudinal_and_transverse_speeds_km_per_s": [5.28, 2.86], "at_300_k_w_per_m_k": 1.0, "at_high_temperature_w_per_m_k": 1.2}, "thermodynamics": {"method": "Our harmonic sums over the same r²SCAN+rVV10 modes of our DFT code, at constant volume.", "known_error": "They weren't checked against measurements. They leave out anharmonicity, expansion, the glass transition and the configurational entropy.", "heat_capacity_j_per_g_k": {"100 K": 0.142, "150 K": 0.222, "200 K": 0.288, "250 K": 0.341, "300 K": 0.383, "400 K": 0.44, "500 K": 0.475, "600 K": 0.498}, "vibrational_entropy_at_300_k_j_per_k_and_mole_of_atoms": 16.7, "zero_point_energy_mev_per_atom": 83.2}, "vibrations": {"method": "Our sums over the same harmonic r²SCAN+rVV10 modes and Allen–Feldman diffusivities of our DFT code, with the cells pooled. A participation ratio is 1 where all atoms share a mode's energy equally.", "known_error": "They weren't checked against measurements. In four cells of various glasses, VASP's wavenumbers agreed within about 5 cm⁻¹ (root mean square). So small a cell describes the lowest band poorly, and overstates a localised mode's participation ratio.", "columns": ["per cent of the modes", "their mean diffusivity in mm²/s", "per cent of the conductivity at 300 K", "their mean participation ratio at Γ", "per cent of the infrared intensity at Γ, by the Born charges of every cell"], "by_wavenumber_per_cm": {"0 to 100": [7.0, 0.575, 17.8, 0.17, 0.6], "100 to 200": [14.7, 0.355, 22.4, 0.29, 3.1], "200 to 300": [13.7, 0.319, 17.4, 0.4, 7.8], "300 to 400": [13.6, 0.308, 15.0, 0.4, 12.6], "400 to 500": [12.6, 0.281, 11.0, 0.35, 14.8], "500 to 600": [11.2, 0.261, 7.6, 0.33, 15.2], "600 to 700": [7.8, 0.265, 4.4, 0.27, 12.3], "700 to 800": [6.4, 0.227, 2.5, 0.21, 8.8], "800 to 900": [4.9, 0.159, 1.0, 0.13, 7.5], "900 to 1000": [4.1, 0.125, 0.5, 0.1, 7.3], "1000 to 1100": [3.3, 0.164, 0.4, 0.08, 8.6], "1100 to 1200": [0.6, 0.079, 0.0, 0.03, 1.2]}}, "dielectric_response": {"method": "Perturbation theory in r²SCAN+rVV10 by our DFT code, on a shifted 2×2×2 mesh, with the ions' part from the harmonic modes at Γ. One soft mode can dominate that part in a cell, so these are medians over every cell.", "known_error": "These weren't themselves checked against measurements. In 356 oxide cells both constants were a median 2% above those of a method in VASP, whose static constant erred by about 25% against measured oxides. That one was 1.6 to 1.8 times too high for five of nine films with much La or Zr, and only 0.4 to 0.6 of the four highest measured constants, those of Nb₂O₅, SrTa₂O₆, LaLuO₃ and a bismuth borate.", "electronic_dielectric_constant": 3.37, "static_dielectric_constant": 11.4, "mean_born_charges_e": {"Al": 2.95, "Hf": 4.66, "O": -2.07, "Si": 3.44}}, "run_times": ["r²SCAN+rVV10 relaxation, perturbation theory with a field and Allen–Feldman sums in our DFT code, 6 runs (97 to 102 atoms): 549 to 708 s each on 16 vCPUs (AMD EPYC)."]}